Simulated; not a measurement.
{"formula": "NaPrTe2", "space_group": "Fd-3m", "property": "lattice thermal conductivity", "of": {"temperature_K": 600}, "method": {"name": "the phonons' Boltzmann equation with three-phonon, four-phonon and isotope scattering, and wave-like tunnelling between branches, on forces from r²SCAN+rVV10", "program": "Our DFT code, phono3py 4.13 and FourPhonon 1.3, with our own scripts for the force constants", "known_error": "In our tests near 300 K, some in PBEsol, crystals that were too anharmonic for this method or had imaginary modes came out at 0.3 to 4 times the measured value."}, "notes": ["Wavevectors q are in the reciprocal axes of the conventional cell.", "Our tests of these vibrations against measurement had no crystal with a partly filled 4f shell in the core.", "The values leave out spin–orbit coupling.", "The remaining notes are on the crystal's structure and ground state.", "Pr is calculated as trivalent, with its 4f electrons held in the core, so their moment and levels are left out. Its PAW file is pslibrary's, regenerated with an added f projector that was set by agreement with VASP.", "The gap in r²SCAN+rVV10 is typically 20 to 30% too narrow, by our tests.", "With spin–orbit coupling a gap in r²SCAN+rVV10 is usually too narrow, so it needn't be nearer the real one than the gap without.", "The ground state's values with spin–orbit coupling are our DFT code's without it, plus the changes that VASP finds in r²SCAN, since our DFT code can't add it with our PAW files that hold 4f electrons in the core."], "caution": "Some of these results are doubtful; see the notes after them.", "values": {"conductivity_W_per_m_K": null}, "structure": {"origin_choice": 2, "cell": {"a": 12.869}, "sites": [["Na", "16c", 0, 0, 0], ["Pr", "16d", 0.5, 0.5, 0.5], ["Te", "32e", 0.2516, 0.2516, 0.2516]], "relaxed_in": "r²SCAN+rVV10", "starting_structure": "a measured one from the Crystallography Open Database"}, "ground_state": {"method": "r²SCAN+rVV10", "program": "our DFT code", "energy_above_hull_meV_per_atom": 0, "magnetic_order_without_4f_moments": "none"}, "notes_on_the_results": {"notes": ["The conductivity isn't settled, since in displacements as large as thermal motion's at 600 K the cubic forces are 32.9% of the harmonic ones, and we trust force constants of the lattice at rest only up to 30%. The fitted force constants give no imaginary phonon.", "Its phonons' widths are on average 9.0% of their frequencies, where we trust this perturbation theory only up to 8%. Without four-phonon scattering, whose calculated rates are unsure once they are so high, the mean width would be 2.8%. The solution itself came to 0.90 W/(m K), as a mean over directions. That and the figures below may be far off, and count as no values. In our tests, crystals that were too anharmonic mostly came out at 0.4 to 0.9 times their measured conductivities, but CuI at 4 times. The force constants were fitted to the forces in 40 randomly displaced supercells, with Born charges found by perturbation theory in our DFT code with r²SCAN.", "The heat capacity is 1.24 MJ/(m³ K). In displacements as large as classical thermal motion's, the cubic forces are 33% of the harmonic ones. The strongest bonds set that figure, which says little of a loosely held atom. Over all the modes, most of which carry little heat, the phonons' widths are on average 9.0% of their frequencies, and would be 2.8% without four-phonon scattering. Four-phonon collisions make 18% of the scattering of those that carry the heat.", "Half of the heat is carried by phonons below 26 cm⁻¹, and nine tenths below 86, in a spectrum that reaches 175. Half is carried by free paths of over 14 nm, in modes that hold 0.65% of the heat capacity. Half is carried by phonons that are faster than 1.6 km/s, and half by those that live longer than 8.6 ps. These medians follow whichever modes still carry the heat, so more scattering can raise them.", "By frequency, in steps of 20 cm⁻¹ from zero, the shares of the heat are 29, 43, 12, 6, 4 and 4%, with 3% above 120. By branch, counted from the lowest at each wavevector, the first 6 carry 34, 19, 20, 2, 2 and 3%, and the other 42 together 20%.", "These are the 8 modes with the largest shares of the heat on this mesh of 343 wavevectors, each with its number of equivalent wavevectors, its frequency, speed and lifetime, and their joint share: branch 3 at q = (1/7, 1/7, 1/7), ×8, 20 cm⁻¹, 3.1 km/s, 26 ps, 11.2%; branch 1 at q = (2/7, 2/7, 0), ×12, 18 cm⁻¹, 1.7 km/s, 65 ps, 9.4%; branch 1 at q = (2/7, 0, 0), ×6, 13 cm⁻¹, 1.6 km/s, 100 ps, 8.4%; branch 2 at q = (2/7, 0, 0), ×6, 13 cm⁻¹, 1.6 km/s, 100 ps, 8.4%; branch 1 at q = (4/7, 2/7, 0), ×24, 27 cm⁻¹, 1.4 km/s, 28 ps, 4.7%; branch 2 at q = (3/7, 1/7, 1/7), ×24, 23 cm⁻¹, 1.9 km/s, 6.5 ps, 2.3%; branch 1 at q = (3/7, 1/7, 1/7), ×24, 22 cm⁻¹, 1.6 km/s, 8.6 ps, 2.2%; branch 3 at q = (2/7, 2/7, 0), ×12, 33 cm⁻¹, 2.7 km/s, 5.2 ps, 2.0%. The modes nearest Γ also stand for the longer waves that the mesh misses, so their shares, and those of the lowest frequencies, depend on the mesh. The four-phonon rates are sampled at random, so the lifetime and share of a mode that is scattered mostly that way can be far off.", "It would be 22% higher without four-phonon scattering, the same with one isotope of each element, and the same by relaxation times. Tunnelling between modes gives 19% of it, or 0.17 W/(m K), which is left out of the shares of the heat above. Our own correction for the longest sound waves, which phono3py's mesh samples poorly, gives 13% of the conductivity. In grains of 100 nm, whose walls scatter every phonon, it is 0.69 W/(m K), or 77% as much. That includes 0.17 W/(m K) of tunnelling, which was calculated again with the walls' scattering added to the modes' widths. Of the heat in those grains, tunnelling aside, half is carried below 33 cm⁻¹ and nine tenths below 96, and the lowest three branches carry 63%. Tunnelling isn't calculated again for the mean values without four-phonon scattering and with one isotope of each element, but is held at 0.17 W/(m K).", "By the fitted force constants, the lowest optical mode at Γ is 41 cm⁻¹, with 52% of its kinetic energy on Te and 45% on Pr; and the lowest mode of the waves that double the cell, at X, is 31 cm⁻¹, moving the atoms mostly across the wavevector, with 58% of its kinetic energy on Te and 37% on Pr. Under 40 cm⁻¹ the fit can be off by tens of cm⁻¹, and can hide a weak instability. A mode can be low because its atoms are heavy, so these shares needn't show which atom is held most loosely.", "At 600 K its phonons are strongly damped. Heat then also shifts their frequencies, which is left out, and can change the value by a third or more. This cell is nearly made up of copies of a smaller one, whose branches it folds together, so tunnelling's share isn't settled. In our test, on structures that a learned potential relaxed and with its forces, practically pure MgO, Si and AlN in cells of 16 to 64 atoms got 11 to 25% less conductivity than in their own cells, and up to 22% of it counted as tunnelling, against under 1%. The 4f levels of Pr, which scatter phonons and hold heat in a real crystal, are left out.", "A separate calculation of its harmonic spectrum, by frozen waves, found no imaginary mode at its own wavevectors.", "The remaining notes are on the crystal's structure and ground state.", "The ground state's band edges weren't searched for again with spin–orbit coupling, so its gap with that may be too wide."]}, "run_times": {"this_property": ["Drawing of randomly displaced supercells: 1 s on 4 vCPUs (AMD EPYC).", "Our DFT code, r²SCAN+rVV10 single point, 44 runs: from 11 s (64 atoms, 2 k-points) to 67 s (80 atoms, 9 k-points) on 16 vCPUs (AMD EPYC), summing to 18 min.", "Our DFT code, r²SCAN DFPT permittivity and Born charges with their ground state (16 atoms, 4×4×4 k-mesh, 6×6×6 k-mesh for the field's response in a reduced basis): 5.9 min on 16 vCPUs (AMD EPYC).", "phono3py and FourPhonon, phonon Boltzmann transport with three-phonon scattering and randomly sampled four-phonon processes, after a fit of force constants to given forces (16 atoms, 343 three-phonon q-points): 56 s on 16 vCPUs (AMD EPYC).", "Together these used 6.6 vCPU-hours."]}}